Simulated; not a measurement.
{"formula": "Ca2MgSn5", "space_group": "Pbam", "property": "electric field gradients and quadrupole couplings", "method": {"name": "r²SCAN", "program": "dft", "known_error": "In our tests on 74 crystals, 83 quadrupole couplings of various elements lay typically 10% from the measured ones, and within 25% four times in five, though small ones can be far off."}, "notes": ["The gradients are for atoms at rest. Vzz is the tensor's principal value of largest size. A coupling is the size of eQVzz/h, for the isotope's tabulated quadrupole moment Q (Stone, IAEA, INDC(NDS)-0833, 2021). A site's number counts its element's sites in the structure's order.", "Spin–orbit coupling is left out, which can move the gradients at and beside Sn. In our tests it moved some heavy elements' by next to nothing, and Bi's in Bi₂Se₃ by over half.", "The remaining notes are on the crystal's structure and ground state.", "r²SCAN puts grey tin, the reference for Sn, about 0.1 eV per atom too far below white tin, the metal (against the real difference in Mehl et al., arXiv:2010.07168). So a metal's formation energy can be about 0.1 eV too high for each Sn atom, as our fit to measured intermetallics also finds, with a wide scatter. That changes its energy above the hull only where elemental Sn is a competing phase."], "caution": "Some of these results are doubtful; see the notes after them.", "structure": {"cell": {"a": 6.559, "b": 13.16, "c": 4.821}, "sites": [["Ca", "4g", 0.2218, 0.3676, 0], ["Mg", "2b", 0, 0, 0.5], ["Sn", "2d", 0, 0.5, 0.5], ["Sn", "4g", 0.2228, 0.1171, 0], ["Sn", "4h", 0.0148, 0.757, 0.5]], "relaxed_in": "r²SCAN", "starting_structure": "a calculated one from the Alexandria database"}, "values": {"sites": {"Ca": {"Vzz_1e21_V_per_m2": -0.16, "asymmetry": 0.17, "isotope": "43Ca", "quadrupole_coupling_size_MHz": 0.155, "highest_NQR_line_MHz": 0.033}, "Mg": {"Vzz_1e21_V_per_m2": 0.2, "asymmetry": 0.29, "Vzz_axis": "towards a neighbouring Sn", "isotope": "25Mg", "quadrupole_coupling_size_MHz": 0.974, "highest_NQR_line_MHz": 0.287}, "Sn1": {"Vzz_1e21_V_per_m2": 17.3, "asymmetry": 0.48}, "Sn2": {"Vzz_1e21_V_per_m2": 12.9, "asymmetry": 0.7}, "Sn3": {"Vzz_1e21_V_per_m2": 13.7, "asymmetry": 0.19}}}, "ground_state": {"method": "r²SCAN", "program": "dft", "energy_above_hull_meV_per_atom": 80, "magnetic_order": "none"}, "notes_on_the_results": {"notes": ["At Mg, a coarser mesh of k-points changes the gradient by 19%.", "At Ca, Sn1, Sn2 and Sn3, a coarser mesh of k-points may change the gradient by up to a quarter, or by 0.04 × 10²¹ V/m² where it is small."]}, "run_times": {"this_property": ["r²SCAN single point with electric field gradients, 2 runs (16 atoms): 17 s (440 k-points) and 19 s (216 k-points) on 16 vCPUs."]}}